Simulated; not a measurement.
{"formula": "Fe3Al", "space_group": "Fm-3m", "property": "the elastic constants, and the bulk, shear and Young's moduli", "method": {"name": "small strains, starting from the crystal as relaxed in rev-vdW-DF2", "program": "VASP 6.6.1", "run_in": "rev-vdW-DF2", "as_run": ["VASP strained the relaxed crystal, in rev-vdW-DF2."], "in_general": "The cell is strained slightly along each independent direction, its atoms are relaxed, and the elastic constants are read from the stresses, in the ground state's own method and magnetic order. The moduli are Hill's means for a dense polycrystal at 0 K. They say how a perfect crystal gives at first, and nothing of when it yields or breaks. Our DFT code, VASP or ABINIT gives the forces and stresses, and our own scripts fit the constants to them. Outside our DFT code they also relax the atoms, and they correct VASP's stress for its cutoff."}, "notes": ["VASP strained the relaxed crystal, in rev-vdW-DF2."], "caution": "Some of these results are doubtful; see the notes after them.", "values": {"bulk_modulus_in_GPa": 185, "shear_modulus_in_GPa": 80, "Young's_modulus_in_GPa": 209}, "structure": {"cell": {"a": 5.701}, "sites": [["Fe", "4a", 0, 0, 0], ["Fe", "8c", 0.25, 0.25, 0.25], ["Al", "4b", 0.5, 0.5, 0.5]], "relaxed_in": "rev-vdW-DF2", "starting_structure": "a calculated one from the Materials Project"}, "notes_on_the_results": {"notes": ["Elastic constants in GPa (atoms relaxed under strains of about 2%): C₁₁ = 226, C₁₂ = 164, C₄₄ = 146.", "A polycrystal, by Hill's mean: bulk modulus 185 GPa, shear modulus 79.7 GPa, Young's modulus 209 GPa, Poisson's ratio 0.31. The crystal is so anisotropic that the mean is only a rough guide, since Reuss's and Voigt's bounds put the shear modulus between 59.1 and 100 GPa."]}, "run_times": {"this_calculation": ["The learned potential PET-OMat, finite-difference Hessian to precondition DFT's relaxation, 3 runs (4 atoms): 1 to 7 s each on 4 vCPUs (Intel Xeon), summing to 15 s.", "VASP, rev-vdW-DF2 relaxation in a fixed cell for the elastic constants, 3 runs (4 atoms, 18×18×18 k-mesh, spin-polarised): from 2.4 min (1 step) to 19 min (2 steps) on 16 vCPUs (AMD EPYC), summing to 34 min.", "Together these used 9.0 vCPU-hours."]}}